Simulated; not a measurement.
{"formula": "HfMn4Al", "space_group": "F-43m", "property": "electric field gradients and quadrupole couplings", "method": {"name": "r²SCAN", "program": "dft", "known_error": "In our tests on 74 crystals, none a known magnet or with a U, 83 quadrupole couplings lay typically 10% from the measured ones, but small ones can be far off, and in four salts with nearly degenerate d orbitals Fe's Mössbauer splittings were mostly 1.6 to 3 times too large."}, "notes": ["The gradients are for atoms at rest. Vzz is the tensor's principal value of largest size. A coupling is the size of eQVzz/h, for the isotope's tabulated quadrupole moment Q (Stone, IAEA, INDC(NDS)-0833, 2021).", "Spin–orbit coupling is left out, which can move the gradients at and beside Hf. In our tests it moved some heavy elements' by next to nothing, and Bi's in Bi₂Se₃ by over half.", "The gradients are those of the magnetic state, whose order, uneven filling of the orbitals or slight distortion can give a site a gradient or an asymmetry that the structure's symmetry forbids. Where it makes a site's atoms differ, the largest is given. An NQR line leaves out the hyperfine field of that order, which would split it.", "The remaining notes are on the crystal's structure and ground state.", "r²SCAN can give a metal moments that are too large, or that the real one lacks, and can choose the wrong order."], "caution": "Some of these results are doubtful; see the notes after them.", "values": {"sites": {"Hf": {"Vzz_1e21_V_per_m2": -5.33, "asymmetry": 0.0, "isotope": "177Hf", "quadrupole_coupling_size_MHz": 434, "highest_NQR_line_MHz": 93.1}, "Mn": {"Vzz_1e21_V_per_m2": -4.08, "asymmetry": 0.62, "Vzz_axis": "towards a neighbouring Mn", "isotope": "55Mn", "quadrupole_coupling_size_MHz": 32.5, "highest_NQR_line_MHz": 9.17}, "Al": {"Vzz_1e21_V_per_m2": -0.29, "asymmetry": 0.0, "isotope": "27Al", "quadrupole_coupling_size_MHz": 1.03, "highest_NQR_line_MHz": 0.309}}}, "structure": {"cell": {"a": 7.009}, "sites": [["Hf", "4a", 0, 0, 0], ["Mn", "16e", 0.6234, 0.6234, 0.6234], ["Al", "4c", 0.25, 0.25, 0.25]], "relaxed_in": "r²SCAN", "starting_structure": "a calculated one from the Alexandria database"}, "ground_state": {"method": "r²SCAN", "program": "dft", "energy_above_hull_meV_per_atom": 76, "magnetic_order": "antiferromagnetic"}, "notes_on_the_results": {"notes": ["By Löwdin's projections, Mn's d orbitals hold 5.83 electrons, and dxy + dx²−y² − (dxz + dyz)/2 − dz² is −0.12, with z along the axis of Vzz. These counts move charge from anions to cations, so they compare only between sites with like neighbours, and to about 0.03 electron. A positive imbalance makes Vzz more positive, but uneven p orbitals, which aren't counted, often outweigh it.", "At Hf and Al, a coarser mesh of k-points may change the gradient by up to a quarter, or by 0.04 × 10²¹ V/m² where it is small.", "The remaining notes are on the crystal's structure and ground state.", "In its magnetic order, a distortion strains the crystal by up to 1.0% and shifts atoms by up to 0.03 Å, which is averaged out in the structure that is given."]}, "run_times": {"this_property": ["r²SCAN single point with electric field gradients, 2 runs (12 atoms, spin-polarised): 29 s (490 k-points) and 54 s (1,134 k-points) on 16 vCPUs (AMD EPYC).", "r²SCAN single point (12 atoms, 490 k-points, spin-polarised): 36 s on 16 vCPUs (AMD EPYC).", "Together these used 32 vCPU-minutes."]}}